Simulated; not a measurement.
{"formula": "Sr2CrAmO6", "space_group": "P2_1/c", "property": "band gap", "method": {"name": "HSE06, without phonons or spin–orbit coupling", "program": "our DFT code", "known_error": "We have no test on such magnets, and in our tests on four magnetic dioxides of actinides HSE06 missed the measured gap by 0.3 eV on average."}, "notes": ["The least direct gap is taken within one spin.", "With americium this gap may depend on the code: in our one test, of its diiodide, VASP's was 0.4 eV narrower than our DFT code's.", "HSE06's band edges were sought on its k-mesh, at points where the ground state's bands lie at or near their edges, and where its own levels pointed to a narrower gap. So a place that symmetry doesn't fix is usually taken from those bands, and is only rough.", "Spin–orbit coupling, which is left out, splits a partly filled f shell, and may change this gap markedly.", "Coordinates of k are in the reciprocal axes of the conventional cell.", "The remaining notes are on the crystal's structure and ground state.", "Nearly all the compounds of Am from which the hull is built are copies of like elements' compounds, so a missing competing phase is likelier than usual.", "A partly filled 5f shell has several states in r²SCAN, and a calculation can end in one that is up to 0.1 eV per atom above the lowest, with another gap and another ranking of the magnetic orders. In our tests against measurement, r²SCAN bound trivalent americium too weakly, by about 0.8 eV for each Am atom, and tetravalent by 0.4. So it can make americium divalent where it really isn't.", "The ground state's moments on americium are the spins alone, without the orbital moments that spin–orbit coupling brings. In trivalent americium, the usual kind, the orbital moment cancels the spin, so americium may really have no moment.", "r²SCAN puts the filled 5f levels of americium too high and the empty ones too low, so the real gap may be much wider than r²SCAN's, as it was by 1.5 to 2 eV in our tests of three dioxides.", "r²SCAN+U can choose the wrong magnetic order, or give one to a crystal that really has none."], "structure": {"cell": {"a": 5.726, "b": 5.728, "c": 9.884, "beta": 125.16}, "sites": [["Sr", "4e", 0.2425, 0.0288, 0.7486], ["Cr", "2a", 0, 0, 0], ["Am", "2d", 0.5, 0, 0.5], ["O", "4e", 0.1705, 0.2253, 0.4632], ["O", "4e", 0.2365, 0.7088, 0.463], ["O", "4e", 0.3108, 0.0135, 0.2408]], "relaxed_in": "r²SCAN+U (U = 1 eV on Cr)", "starting_structure": "a guess, made by putting other elements into another crystal's structure, with its cell estimated from like compounds, by learned potentials and a fit to DFT's volumes"}, "values": {"band_gap_eV": 1.82, "gap_type": "indirect, but nearly direct", "valence_top_at": "zone-boundary point k = (0.5, 0.5, −0.5)", "conduction_bottom_at": "near k = (0.01, 0, −0.48)", "least_direct_gap_eV": 1.84, "least_direct_gap_at": "near k = (0.29, 0.27, −0.31)", "band_gap_with_spin_orbit_eV": null, "sizes_of_the_largest_moments_within_atomic_spheres_μB": {"Am": 4.08, "Cr": 2.4}}, "ground_state": {"method": "r²SCAN+U", "program": "our DFT code", "energy_above_hull_meV_per_atom": 22, "band_gap_eV": 0.72, "band_gap_with_spin_orbit_eV": 0.69, "magnetic_order": "ferromagnetic"}, "notes_on_the_results": {"notes": ["Both edges belong to the majority spin.", "HSE06 with spin–orbit coupling isn't set up here for magnets. The change that the coupling makes in r²SCAN+U would leave a gap of 1.79 eV, but what it does to this partly filled shell there needn't hold in HSE06."]}, "run_times": {"this_property": ["Our DFT code, HSE06 single point with band energies, 2 runs (20 atoms, 36 k-points, bands at 13 k-points, spin-polarised): 10 to 11 min each on 16 vCPUs (Intel Xeon).", "Our DFT code, PBEsol+U single point, 2 runs (20 atoms, 12 k-points, spin-polarised): 20 to 24 s each on 4 vCPUs (Intel Xeon).", "Our DFT code, PBEsol+U search for the lowest filling of the orbitals (20 atoms, 12 k-points, spin-polarised, light settings): 4.5 min on 4 vCPUs (Intel Xeon).", "Together these used 5.9 vCPU-hours."]}}